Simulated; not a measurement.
{"formula": "La2MgAlO6", "space_group": "R-3", "property": "plasma frequency and Fermi velocity", "method": {"name": "r²SCAN", "program": "The DFT code and BoltzTraP2 26.3.1", "known_error": "In our tests on 28 metals, its plasma frequencies missed the measured ones by 13% in the median and were mostly too high, most of all in the magnets Fe and FeSn, at 1.7 and 2.6 times the measured."}, "notes": ["BoltzTraP2 interpolated the bands from 825 irreducible k-points. The sums over the Fermi surface are at 300 K, without spin–orbit coupling. The plasma frequency is Drude's, unscreened. All electrons are taken to have one mean free path λ, which isn't calculated. Correlations that make electrons heavier are left out.", "These are the figures of the magnetic order that is given, and can change much with that order.", "The remaining notes are on the crystal's structure and ground state.", "r²SCAN can give a metal moments that are too large, or that the real one lacks, and can choose the wrong order."], "caution": "The crystal's structure or ground state is in some doubt; see the notes after the results.", "values": {"plasma_frequency_eV": 1.67, "rms_fermi_velocity_1e5_m_per_s": 1.82, "resistivity_times_mean_free_path_1e-16_ohm_m2": 34.6, "lowest_plasma_frequency_eV": 1.33, "highest_plasma_frequency_eV": 2.19, "resistivity_times_mean_free_path_along_best_axis_1e-16_ohm_m2": 21.1, "resistivity_times_mean_free_path_along_worst_axis_1e-16_ohm_m2": 51.0, "spin_polarisation_of_current_percent": -100}, "structure": {"cell": {"a": 5.522, "c": 13.168}, "sites": [["La", "6c", 0, 0, 0.2506], ["Mg", "3a", 0, 0, 0], ["Al", "3b", 0, 0, 0.5], ["O", "18f", 0.0137, 0.4467, 0.2476]], "relaxed_in": "r²SCAN", "starting_structure": "a calculated one from the Alexandria database"}, "ground_state": {"method": "r²SCAN", "program": "dft", "energy_above_hull_meV_per_atom": 89, "magnetic_order": "ferromagnetic"}, "notes_on_the_results": {"notes": ["The plasma frequency is 1.33 eV in the ab plane and 2.19 along c, with a root mean square of 1.67.", "The resistivity times λ is 51.0 × 10⁻¹⁶ Ω m² in the ab plane and 21.1 along c, with a harmonic mean of 34.6.", "The mean plasma frequency is 0.03 eV for the majority spin and 1.67 eV for the minority spin, which add in squares. In these sums the two spins have 0.00 and 0.37 states per eV and atom. With one relaxation time, the current's spin polarisation is 100%, in favour of the minority spin.", "The remaining notes are on the crystal's structure and ground state.", "The crystal's carriers and moments are those of holes in its anions' p bands. A functional without exact exchange spreads such holes too far, and so can a hybrid on the same symmetric structure. A real crystal would probably trap them, on single anions or in bonds between two, and not be a magnetic metal."]}, "run_times": {"this_property": ["r²SCAN single point with band energies, 5 runs (10 atoms, 9×9×9 k-mesh, spin-polarised): from 10 s (bands at 115 k-points) to 24 s (bands at 825 k-points) on 16 vCPUs (AMD EPYC), summing to 74 s.", "BoltzTraP2, band interpolation and Boltzmann transport, 3 runs (10 atoms, 9 bands): from 4 s (115 irreducible k-points) to 7 s (825 irreducible k-points) on 4 vCPUs (Intel Xeon), summing to 16 s.", "Together these used 21 vCPU-minutes."]}}